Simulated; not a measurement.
{"formula": "Na2Ba3Cr4F20", "space_group": "P2_1/c", "property": "magnetic ordering temperature, exchange couplings and magnons", "method": {"name": "r²SCAN+U (U = 1 eV on Cr) fit to collinear orders' energies, with a classical Monte Carlo", "program": "The DFT code and UppASD 6.0.2", "known_error": "On oxides and fluorides with a U it was mostly too low, and came within a quarter of the measured ordering temperature for 7 of 9 in our first test but only 1 of 11 in a second, where it gave 0.1 to 2 times the measured one, and it was far too high for a ferromagnetic iodide."}, "notes": ["These values belong to the calculated collinear order, which may well not be the real one, and another order would have others.", "The couplings are from the energies of collinear orders, with the relaxed crystal held. 13 runs were made, in cells of up to 116 atoms. The k-meshes have 8 to 16 points.", "The model leaves out anisotropy, which can hold a collinear order against a small gain.", "The Curie–Weiss temperature is much rougher than an ordering temperature, and can have the wrong sign where couplings compete.", "A coupling's neighbours are the number of such pairs that an atom of its first site has, on average.", "With the same couplings, quantum spins S would have mean-field and Curie–Weiss temperatures (S + 1)/S times as large as these classical ones.", "With a U the couplings and magnons may still be too strong. Classical spins order too low, which can hide that in the temperature.", "An element's sites are numbered as they come in the structure.", "The remaining notes are on the crystal's structure and ground state.", "In our tests on five chlorides and bromides, the gap in r²SCAN with a U was up to 1.5 eV too narrow. We have tested no fluoride, whose gap may be several eV too narrow.", "r²SCAN+U can choose the wrong magnetic order, or give one to a crystal that really has none."], "caution": "Some of these results are doubtful; see the notes after them.", "values": {"curie_temperature_K": null, "mean_field_temperature_K": null, "curie_weiss_temperature_K": 0.6, "model_keeps_the_order": false, "magnon_bandwidth_meV": null, "mean_spins_with_what_they_induce_μB": {"Cr1": 3.0, "Cr2": 3.0}, "chief_couplings": [{"pair": "Cr1–Cr2", "distance_Å": 3.63, "neighbours": 1, "J_meV": 0.29}, {"pair": "Cr1–Cr2", "distance_Å": 3.65, "neighbours": 1, "J_meV": -0.14}, {"pair": "Cr1–Cr2", "distance_Å": 5.51, "neighbours": 1, "J_meV": 0.03}, {"pair": "Cr1–Cr2", "distance_Å": 5.63, "neighbours": 1, "J_meV": -0.05}, {"pair": "Cr2–Cr2", "distance_Å": 5.41, "neighbours": 2, "J_meV": 0.02}]}, "structure": {"cell": {"a": 5.408, "b": 20.694, "c": 9.007, "beta": 126.14}, "sites": [["Na", "4e", 0.2006, 0.0904, 0.7229], ["Ba", "2a", 0, 0, 0], ["Ba", "4e", 0.0282, 0.223, 0.0036], ["Cr", "4e", 0.3122, 0.6034, 0.2897], ["Cr", "4e", 0.5011, 0.6382, 0.9702], ["F", "4e", 0.1022, 0.0981, 0.4355], ["F", "4e", 0.1167, 0.6781, 0.8615], ["F", "4e", 0.1681, 0.6117, 0.4352], ["F", "4e", 0.2795, 0.1076, -0.0052], ["F", "4e", 0.3018, 0.5671, 0.8094], ["F", "4e", 0.2994, 0.2104, 0.3707], ["F", "4e", 0.3174, 0.512, 0.3139], ["F", "4e", 0.3314, 0.6942, 0.2742], ["F", "4e", 0.4622, 0.1782, 0.7054], ["F", "4e", 0.4814, 0.592, 0.1515]], "relaxed_in": "r²SCAN+U (U = 1 eV on Cr)", "starting_structure": "a measured one from the Crystallography Open Database"}, "ground_state": {"method": "r²SCAN+U", "program": "dft", "energy_above_hull_meV_per_atom": 0, "magnetic_order": "ferromagnetic", "kind_of_order_is_decided_in_this_method": false}, "notes_on_the_results": {"notes": ["They are fitted to E = −Σ J e·e over pairs of unit vectors, so a positive J favours parallel spins. There are 7 couplings, out to 5.6 Å, which take in those of longer bonds. Of the couplings, 2 are too small to tell from none, and taken as none. The fit misses the energies by 0.01 meV per spin, where those energies span 0.50 meV per spin. One of the orders lies 0.15 meV per spin below the calculated order.", "All of one atom's couplings add up to: Cr1 +0.13, Cr2 +0.18 meV.", "Cooled in UppASD, the model ends in a spiral or canted state, 0.17 meV per spin below this order. That gain is 68.3% of the cooled state's energy. In that state the Cr1–Cr2 pairs at 3.65 Å that are parallel in this order have a mean cosine of −1.00, and the Cr1–Cr2 pairs at 5.63 Å that are parallel in this order have a mean cosine of −1.00.", "In a classical Monte Carlo (UppASD) the cooled state orders at 0.65 K, against 1.9 K in mean field. Since that state isn't the collinear order that was calculated, neither of its temperatures is given as a value. In one direction its order has next to no stiffness, since its layers or chains are hardly coupled or since couplings cancel, and a lone layer or chain of such spins never quite orders. So the Monte Carlo's figure is only an estimate: the temperature at which the order spreads across the finite sample that was simulated, or across one of its layers. Whether and where the real crystal orders would depend on its anisotropy and on quantum fluctuations, which are left out.", "The remaining notes are on the crystal's structure and ground state.", "The magnetic order is undecided, since the lowest states are too close to rank with confidence."]}, "run_times": {"this_property": ["r²SCAN+U single point, 13 runs (spin-polarised): from 22 s (58 atoms, 16 k-points) to 82 s (116 atoms, 8 k-points) on 16 vCPUs (AMD EPYC), summing to 8.8 min.", "UppASD, classical Heisenberg Monte Carlo temperature scan with the model's ground state (8 spins and 20 couplings per cell, supercells of some thousands of spins): 55 s on 16 vCPUs (AMD EPYC).", "Together these used 2.6 vCPU-hours."]}}